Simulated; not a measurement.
{"formula": "LuNi2B2C", "space_group": "I4/mmm", "property": "the elastic constants, and the bulk, shear and Young's moduli", "method": {"name": "small strains, starting from the crystal as relaxed in optB86b-vdW", "program": "VASP 6.6.1", "run_in": "optB86b-vdW", "as_run": ["VASP strained the relaxed crystal, in optB86b-vdW."], "in_general": "The cell is strained slightly along each independent direction, its atoms are relaxed, and the elastic constants are read from the stresses, in the ground state's own method and magnetic order. The moduli are Hill's means for a dense polycrystal at 0 K. They say how a perfect crystal gives at first, and nothing of when it yields or breaks. Our DFT code, VASP or ABINIT gives the forces and stresses, and our own scripts fit the constants to them. Outside our DFT code they also relax the atoms, and they correct VASP's stress for its cutoff."}, "notes": ["VASP strained the relaxed crystal, in optB86b-vdW."], "values": {"bulk_modulus_in_GPa": 197, "shear_modulus_in_GPa": 76, "Young's_modulus_in_GPa": 202}, "structure": {"cell": {"a": 3.453, "c": 10.525}, "sites": [["Lu", "2a", 0, 0, 0], ["Ni", "4d", 0, 0.5, 0.25], ["B", "4e", 0, 0, 0.3585], ["C", "2b", 0, 0, 0.5]], "relaxed_in": "optB86b-vdW", "starting_structure": "a calculated one from the Materials Project"}, "notes_on_the_results": {"notes": ["Elastic constants in GPa (atoms relaxed under strains of about 2%, x along a and y in the plane of a and b): C₁₁ = 284, C₁₂ = 169, C₁₃ = 138, C₃₃ = 314, C₄₄ = 56.5, C₆₆ = 147.", "A polycrystal, by Hill's mean: bulk modulus 197 GPa, shear modulus 75.8 GPa, Young's modulus 202 GPa, Poisson's ratio 0.33."]}, "run_times": {"this_calculation": ["The learned potential PET-OMat, finite-difference Hessian to precondition DFT's relaxation, 4 runs (6 atoms): 8 to 9 s each on 4 vCPUs (Intel Xeon), summing to 33 s.", "VASP, optB86b-vdW relaxation in a fixed cell for the elastic constants, 4 runs (6 atoms, 20×20×20 k-mesh, 3 steps): 34 min to 1.7 h each on 16 vCPUs, summing to 4.2 h.", "Together these used 67 vCPU-hours."]}}